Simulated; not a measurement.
{"formula": "Sn5Te7", "space_group": "C2/m", "property": "relaxed structure and formation energy", "method": {"name": "r²SCAN+rVV10", "program": "dft", "known_error": "On compounds with a large volume per atom in our tests, it missed measured formation enthalpies by 0.06 eV per atom and volumes by 1.7% on average. Its competing phases and elements may have used one too. Put on one zero, their energies agreed within 0.13 meV per atom in nine of ten, but about one magnetic run in fifty ended in another state."}, "notes": ["A learned potential took the relaxation's first steps, and DFT finished it. No distortion of lower symmetry was looked for, except any that an order of spins or orbitals brings, so the crystal may be unstable against one.", "The values with spin–orbit coupling rest on a further run, with no atom moved. All the others leave it out.", "The hull is built from a list of measured and predicted phases of these elements, in the same method. Most of those were relaxed by a learned potential and then loosely by DFT, which in a few left the potential's cell as it was.", "The states at the Fermi level are averaged over about 0.1 eV.", "A label such as Sn1 counts that element's sites, in the structure's order.", "The formation energy is relative to grey Sn and trigonal Te."], "values": {"formation_energy_eV_per_atom": -0.203, "energy_above_hull_meV_per_atom": 42, "cohesive_energy_eV_per_atom": 3.11, "band_gap_eV": 0.0, "states_at_fermi_level_per_eV_per_atom": 0.36, "unenhanced_sommerfeld_coefficient_mJ_per_K2_per_mol_of_atoms": 0.85, "density_g_per_cm3": 6.34, "volume_Å3_per_atom": 32.46, "magnetic_order": "none", "formation_energy_with_spin_orbit_eV_per_atom": -0.197, "band_gap_with_spin_orbit_eV": 0.0, "states_at_fermi_level_with_spin_orbit_per_eV_per_atom": 0.36, "dimensions_of_bonding": 3, "is_polar": false, "nearest_neighbours_Å": {"Sn–Te": 2.94}, "neighbours": {"Sn1": "6 Te (2 at 2.94 and 4 at 2.99 Å) [SnTe₆ octahedron]", "Sn2": "6 Te (3 at 2.96, 2 at 3.02 and 1 at 3.19 Å) [SnTe₆ octahedron, angles 85 to 94°]", "Sn3": "5 Te (2 at 2.99, 1 at 3.00 and 2 at 3.46 Å) [2 more Te at 3.68 Å]", "Te1 and Te2": "4 Sn at 2.94 to 3.19 Å", "Te3": "3 Sn at 2.96 Å", "Te4": "5 Sn (2 at 2.99, 1 at 3.00 and 2 at 3.46 Å)"}, "lowest_mixture_of_other_formulas": [{"formula": "Sn3Te4", "space_group": "R-3m", "share_of_atoms": 0.972, "formation_energy_eV_per_atom": -0.252, "structure_is_from": "Alexandria"}, {"formula": "Te", "share_of_atoms": 0.028}], "energy_above_that_mixture_meV_per_atom": 42}, "structure": {"cell": {"a": 14.031, "b": 4.31, "c": 13.247, "beta": 103.44}, "sites": [["Sn", "2a", 0, 0, 0], ["Sn", "4i", 0.1275, 0, 0.4405], ["Sn", "4i", 0.3294, 0, 0.1781], ["Te", "2d", 0, 0.5, 0.5], ["Te", "4i", 0.0187, 0, 0.7834], ["Te", "4i", 0.2689, 0, 0.6447], ["Te", "4i", 0.3477, 0, 0.9566]], "relaxed_in": "r²SCAN+rVV10", "before_relaxation": {"source": "a calculated one from the Alexandria database", "space_group": "C2/m", "cell": {"a": 14.28, "b": 4.34, "c": 13.356, "beta": 103.75}, "sites": [["Sn", "2a", 0, 0, 0], ["Sn", "4i", 0.1274, 0, 0.4405], ["Sn", "4i", 0.3281, 0, 0.1793], ["Te", "2d", 0, 0.5, 0.5], ["Te", "4i", 0.0203, 0, 0.7816], ["Te", "4i", 0.2703, 0, 0.6458], ["Te", "4i", 0.3456, 0, 0.9576]]}}, "notes_on_the_results": {"notes": ["Through its 6 Te, Sn1 shares edges with 8 Sn, and corners with 6 Sn (Sn–Te–Sn 136 to 161°). Through its 6 Te, Sn2 shares edges with 5 Sn, and corners with 5 Sn (Sn–Te–Sn 116 to 180°). Through its 5 Te, Sn3 shares edges with 7 Sn, and corners with 4 Sn (Sn–Te–Sn 116 to 161°).", "Another structure of this formula, one built by analogy with a form of Sn₄SbTe₇, in space group P-3m1, lies 42 meV per atom below the crystal. That structure has a formation energy of −0.244 eV per atom and 31.8 Å³ per atom, and is listed with 12 atoms in its primitive cell. On its own mesh of k-points, that structure's gap is zero in r²SCAN+rVV10.", "No moments survive from a start with parallel spins."]}, "run_times": {"relaxation_and_ground_state": ["The learned potential PET-MAD, first guess at the structure, which DFT may not use (12 atoms): 12 s on 4 vCPUs (Intel Xeon).", "r²SCAN+rVV10 single point, 3 runs (12 atoms): from 17 s (108 k-points, light settings) to 53 s (240 k-points) on 4 vCPUs (Intel Xeon), summing to 97 s.", "r²SCAN+rVV10 single point (12 atoms, 108 k-points, spin-polarised, light settings): 9 s on 16 vCPUs (AMD EPYC).", "r²SCAN+rVV10 relaxation (12 atoms, 120 k-points, 8 steps): 3.1 min on 4 vCPUs (AMD EPYC 7R43).", "r²SCAN+rVV10 single point with band energies (12 atoms, 120 k-points, bands at 177 k-points): 24 s on 16 vCPUs (AMD EPYC).", "r²SCAN+rVV10 single point with density of states (12 atoms, 60 k-points, 480-point k-mesh for the density of states): 18 s on 16 vCPUs (AMD EPYC).", "r²SCAN+rVV10+SOC single point with density of states (12 atoms, 60 k-points, 480-point k-mesh for the density of states): 4 s on one H100 GPU.", "Together these used 33 vCPU-minutes and 4 s of an H100."]}}